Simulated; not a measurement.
{"fragment": "cyclo[CH2CH2CH2CHCHCH]", "formula": "C6H9", "face": "Cu(111)", "about": "Part of a network of reactions for the thermal atomic layer deposition of Cu on itself. The slab was cut from the crystal at rev-vdW-DF2's lattice (a = 3.608 Å), and is 6.2 Å thick, with its lowest 50% of atoms held. In rev-vdW-DF2's tests of this slab with Cl, CO and an adatom, a finer k-mesh than the energies' moved an energy of adsorption by up to 0.02 eV (1.4%), a wider cell (where the site was the same) by 0.03 eV (2.2%), and more held layers by 0.04 eV (3.0%), where the percentages are of those energies' mean size.", "method": "Plane-wave PAW DFT. rev-vdW-DF2 made the structures and vibrations, from starts that learned potentials proposed, and r²SCAN+rVV10, optB88-vdW and RPBE are single points on those structures. optB88-vdW is close kin to rev-vdW-DF2, so their agreement shows little, and RPBE has no dispersion, so it binds large fragments too weakly. A star marks what is adsorbed. Each fragment is alone in its cell on a clean face, where a film that grows is crowded and rough. Energies are electronic, with no zero-point energy unless they say so. The slab is Cu64, with its lowest 32 atoms held, in a cell of 0.90 nm² by 25 Å, with a dipole correction. Its k-mesh is 2×2 shifted for structures and 4×4 shifted for energies, which are extrapolated from a Gaussian smearing of 0.2 eV. Each energy had a search for lower electronic states. rev-vdW-DF2's also tested for a magnet, and the other methods have spin only where it found one. Free molecules and solids were relaxed in rev-vdW-DF2 too, in cells and meshes of their own, and each method has one cutoff for them and the slab. Atoms count as bonded within 1.22 times the sum of their covalent radii plus 0.1 Å, and hollows of different stacking aren't told apart. Wavenumbers are with the slab held still, so by the reduced mass the stretch of a bond to one of its atoms is too low, by up to about half where that atom is much the lighter.", "search": "The learned potential PET-MAD relaxed 112 starts, which were made by docking it at random sites. It then tried 96 changes to the lowest. Another learned potential relaxed 144 more starts. DFT relaxed 3 of the proposed structures.", "known_errors": ["Against 9 binding energies of H, O and small molecules on Ru, Rh and Ir, derived from measurements, the mean absolute error was 0.33 eV (29% of the mean size) in rev-vdW-DF2, 0.49 (43%) in r²SCAN+rVV10, 0.33 (29%) in optB88-vdW and 0.29 (25%) in RPBE. In rev-vdW-DF2, all of them were too strong. RPBE's error is mostly that of NH₃ and two alkanes, which it binds too weakly or not at all. In rev-vdW-DF2, 7 differences between them of over 0.2 eV (0.61 on average) were 25% off, and 100% had the right sign. So rev-vdW-DF2 missed our pass mark (0.2 eV and 25%, with differences under 50% off and 85% right in sign). Trends between faces are barely tested. No measured case had a halogen, a precursor or a large ligand, or was on Mo or a compound.", "A random 75 early fragments were searched again, about three times as hard and from another seed. In rev-vdW-DF2 that found a state over 0.1 eV lower (3% of a mean formation energy) in 6 of them, by at most 0.8 eV. The larger ones among them had had about 50 to 65 starts on PET-MAD, where later ones have 112."], "first_starts_that_became_something_else_on_PET-MAD": {"[CH]1[CH]2[CH2][CH2][CH2][CH]12*": 8}, "formation_energy_eV": {"reaction": "6 CH4(g) → cyclo[CH2CH2CH2CHCHCH]* + 7.5 H2(g)", "rev-vdW-DF2": 5.36, "r²SCAN+rVV10": 5.76, "optB88-vdW": 5.31, "RPBE": 7.47, "range": "2.16 eV, 36% of their mean size (0.45 eV without RPBE)", "signs": "agree"}, "in_rev-vdW-DF2": {"bonded": "C to 1 Cu (×2)", "bonds_to_the_slab_Å": {"C3–Cu(s)": [2.13], "C14–Cu(s)": [2.15]}, "own_bonds_Å": {"C1–C3": 1.43, "C3–C5": 1.52, "C5–C8": 1.53, "C8–C11": 1.53, "C1–C14": 1.42, "C11–C14": 1.52}, "bader_charge_e": -0.2, "bader_charges_e": {"C1": -0.1, "C3": -0.13, "C5": 0.05, "C8": 0.04, "C11": 0.05, "C14": -0.13}, "work_function_eV": {"clean": 5.02, "with_it": 4.09}, "d_band_centre_of_the_bonded_atoms_when_clean_eV": -2.44, "largest_move_of_a_slab_atom_Å": 0.19, "wavenumbers_cm-1": "47 65 72 155 167 228 254 302 441 500 515 664 735 778 809 811 884 905 923 989 1010 1048 1085 1097 1112 1184 1226 1267 1295 1311 1331 1379 1396 1403 1425 1432 2722 2872 2878 2886 2939 2954 2965 3020 3027", "poses_and_their_eV_above_it_on_the_structures_mesh": [["C to 1 Cu (×2)", 0.0], ["C to 1 Cu (×2)", 0.09]], "structure_Å": "C1 0.00 0.00 2.16; H2 -0.05 1.10 2.03; C3 1.29 -0.59 2.30; H4 2.11 0.12 2.47; C5 1.37 -1.88 3.10; H6 2.28 -2.45 2.85; H7 1.47 -1.59 4.16; C8 0.13 -2.77 2.95; H9 0.17 -3.26 1.94; H10 0.17 -3.60 3.66; C11 -1.19 -2.01 3.09; H12 -2.03 -2.66 2.79; H13 -1.35 -1.77 4.16; C14 -1.22 -0.70 2.33; H15 -2.11 -0.08 2.50; Cu(s) 1.42 -0.77 0.17; Cu(s) -1.23 -0.78 0.18"}, "run_times": ["a search for a fragment's poses with the learned potential PET-MAD (79 atoms): 941 s on 16 vCPUs (AMD EPYC).", "relaxations with a learned potential, and not DFT (79 atoms): 24 s on one shared H100.", "rev-vdW-DF2 relaxation of a slab, 4 runs (64 to 79 atoms): 33 to 304 s each on 16 vCPUs (AMD EPYC, Intel Xeon).", "rev-vdW-DF2 single point on a slab, with a search for lower electronic states, 3 runs (64 to 79 atoms): 22 to 348 s each on 16 vCPUs (AMD EPYC).", "r²SCAN+rVV10 single point on a slab, with a search for lower electronic states, 2 runs (64 to 79 atoms): 210 to 268 s each on 16 vCPUs (AMD EPYC).", "optB88-vdW single point on a slab, with a search for lower electronic states, 2 runs (64 to 79 atoms): 73 to 97 s each on 16 vCPUs (AMD EPYC, Intel Xeon).", "RPBE single point on a slab, with a search for lower electronic states, 2 runs (64 to 79 atoms): 50 to 111 s each on 16 vCPUs (AMD EPYC, Intel Xeon).", "rev-vdW-DF2 force constants of an adsorbate by finite differences in the DFT code, 3 runs (79 atoms): 409 to 731 s each on 16 vCPUs (AMD EPYC, Intel Xeon)."]}